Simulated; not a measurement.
{"formula": "RbFeNbTe3", "space_group": "P2_1/m", "property": "electric field gradients and quadrupole couplings", "method": {"name": "r²SCAN+rVV10", "program": "dft", "known_error": "In our tests on 74 crystals, none a known magnet or with a U, 83 quadrupole couplings lay typically 10% from the measured ones, but small ones can be far off, and in four salts with nearly degenerate d orbitals Fe's Mössbauer splittings were mostly 1.6 to 3 times too large."}, "notes": ["The gradients are for atoms at rest. Vzz is the tensor's principal value of largest size. A coupling is the size of eQVzz/h, for the isotope's tabulated quadrupole moment Q (Stone, IAEA, INDC(NDS)-0833, 2021). A site's number counts its element's sites in the structure's order.", "Spin–orbit coupling is left out, which can move the gradients at and beside Te. In our tests it moved some heavy elements' by next to nothing, and Bi's in Bi₂Se₃ by over half.", "The gradients are those of the magnetic state, whose order, uneven filling of the orbitals or slight distortion can give a site a gradient or an asymmetry that the structure's symmetry forbids. Where it makes a site's atoms differ, the largest is given. An NQR line leaves out the hyperfine field of that order, which would split it.", "The remaining notes are on the crystal's structure and ground state.", "r²SCAN+rVV10 can give a metal moments that are too large, or that the real one lacks, and can choose the wrong order.", "r²SCAN puts the magnetic metals Cr, Fe and Co too low in energy beside many of their compounds, so this crystal's energy above the hull may be too high."], "caution": "Some of these results are doubtful; see the notes after them.", "structure": {"cell": {"a": 9.386, "b": 3.921, "c": 10.38, "beta": 114.39}, "sites": [["Rb", "2e", -0.0013, 0.25, 0.2307], ["Fe", "2e", 0.4817, 0.25, 0.9005], ["Nb", "2e", 0.5291, 0.25, 0.3137], ["Te", "2e", 0.2451, 0.25, 0.6508], ["Te", "2e", 0.303, 0.25, 0.0424], ["Te", "2e", 0.6578, 0.25, 0.6229]], "relaxed_in": "r²SCAN+rVV10", "starting_structure": "a calculated one from the Open Quantum Materials Database"}, "values": {"sites": {"Rb": {"Vzz_1e21_V_per_m2": -3.81, "asymmetry": 0.01, "isotope": "87Rb", "quadrupole_coupling_size_MHz": 12.3, "highest_NQR_line_MHz": 6.15}, "Fe": {"Vzz_1e21_V_per_m2": -1.51, "asymmetry": 0.47}, "Nb": {"Vzz_1e21_V_per_m2": -4.59, "asymmetry": 0.46, "Vzz_axis": "towards a neighbouring Te", "isotope": "93Nb", "quadrupole_coupling_size_MHz": 35.5, "highest_NQR_line_MHz": 5.81}, "Te1": {"Vzz_1e21_V_per_m2": 9.78, "asymmetry": 0.66}, "Te2": {"Vzz_1e21_V_per_m2": -9.82, "asymmetry": 0.55}, "Te3": {"Vzz_1e21_V_per_m2": -11.9, "asymmetry": 0.01}}}, "ground_state": {"method": "r²SCAN+rVV10", "program": "dft", "energy_above_hull_meV_per_atom": 26, "magnetic_order": "ferrimagnetic", "kind_of_order_is_decided_in_this_method": false}, "notes_on_the_results": {"notes": ["By Löwdin's projections, Nb's d orbitals hold 4.29 electrons, and dxy + dx²−y² − (dxz + dyz)/2 − dz² is −0.19, with z along the axis of Vzz. These counts move charge from anions to cations, so they compare only between sites with like neighbours, and to about 0.03 electron. A positive imbalance makes Vzz more positive, but uneven p orbitals, which aren't counted, often outweigh it.", "At Rb, Fe, Te1, Te2 and Te3, a coarser mesh of k-points may change the gradient by up to a quarter, or by 0.04 × 10²¹ V/m² where it is small.", "The remaining notes are on the crystal's structure and ground state.", "The magnetic order is undecided, since the lowest states are too close to rank with confidence.", "The ground state's bands, in r²SCAN+rVV10, touch or overlap only slightly, and that functional can close a real gap."]}, "run_times": {"this_property": ["r²SCAN+rVV10 single point with electric field gradients, 2 runs (12 atoms, spin-polarised): 90 s (270 k-points) and 3.2 min (540 k-points) on 16 vCPUs (Intel Xeon).", "r²SCAN+rVV10 single point (12 atoms, 280 k-points, spin-polarised): 1.8 min on 16 vCPUs (Intel Xeon).", "Together these used 1.7 vCPU-hours."]}}